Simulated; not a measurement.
{"formula": "La2RuSi3", "space_group": "Fmmm", "property": "optical response and colour of a metal", "method": {"name": "r²SCAN", "program": "dft", "known_error": "In our tests on 21 metals, its reflectance near 633 nm missed the measured one by 4 percentage points in the median, but by 19 to 28 in copper, TiN and AuAl₂, and in an earlier test by 38 in VN."}, "notes": ["The spectrum is that of independent particles, without local fields or spin–orbit coupling. The free electrons' damping isn't calculated, but taken as 0.1 eV. The transitions between bands are smeared by 0.1 eV, and their lifetimes, which would smooth peaks and dips, are left out.", "A reflectance is a flat surface's at normal incidence, and the colour is that of its mirror reflection in daylight. They and ε are means over polarisations. The film is free-standing and has that mean ε, and the sunlight is AM1.5G. The sphere is far smaller than the wavelength, and a value for a range is a mean over photon energy.", "r²SCAN misplaces the f levels of La, so the transitions from or to them are unreliable.", "The lowest plasmon is taken as the first energy at which ε₁ rises through zero with an ε₂ under 2, or under 5 if that zero is sharp. The strongest peak of energy loss can lie far higher. Over 8 eV ε₁ often grazes zero, so the plasmon can be many eV wide, and another zero could have counted. Its energy hasn't been tested against measurement."], "values": {"unscreened_plasma_energy_of_free_electrons_eV": 2.51, "least_unscreened_plasma_energy_over_polarisations_eV": 2.31, "polarisation_of_plasmon_and_onset": "along c", "lowest_plasmon_eV": 13.85, "interband_onset_eV": null, "reflectance_percent": {"450 nm": 45, "550 nm": 46, "633 nm": 47, "650 nm": 47}, "permittivity_at_633_nm": {"ε1": 4.6, "ε2": 16}, "interband_ε2": {"0.5 eV": 56, "0.75 eV": 36, "1 eV": 25, "1.25 eV": 20, "1.5 eV": 18, "2 eV": 16, "3 eV": 15, "5 eV": 10}, "colour_CIELAB": {"L*": 74, "a*": -1, "b*": 1, "C*": 1}, "sunlight_absorbed_by_an_opaque_piece_percent": 49, "daylight_through_a_10_nm_film_percent": 28, "width_of_hyperbolic_range_eV": 0.0, "absorption_of_a_small_sphere_in_water_um2_per_um3": {"400 to 700 nm": 14, "700 to 1350 nm": 6.6}, "mean_interband_ε2_from_800_to_2500_nm": 29}, "structure": {"cell": {"a": 8.357, "b": 8.729, "c": 14.355}, "sites": [["La", "8f", 0.25, 0.25, 0.25], ["La", "8h", 0, 0.2418, 0], ["Ru", "8i", 0, 0, 0.1664], ["Si", "8i", 0, 0, 0.3322], ["Si", "16n", 0.2505, 0, 0.4156]], "relaxed_in": "r²SCAN", "starting_structure": "a calculated one from the Alexandria database"}, "ground_state": {"method": "r²SCAN", "program": "dft", "energy_above_hull_meV_per_atom": 86, "magnetic_order": "none"}, "notes_on_the_results": {"notes": ["The free electrons' plasma energy is 2.51 eV (2.3 along a, 2.3 along b and 2.8 along c). The plasmon is given for light polarised along c, where the crystal conducts best. That polarisation's ε₁ first rises through zero at 1.34 eV, but with an ε₂ of 23 that is too damped to count as a plasmon. The lowest zero that is sharp, or has little loss, is the plasmon at 13.85 eV.", "Up to 8 eV, the mean ε₂ of the transitions between bands has a local peak of 11 at 4.6 eV. For light polarised along c, the ε₂ of the transitions between bands is already over 1 at 0.3 eV, the lowest energy that is looked at, so no onset is given. A clear window, in which it stays under 1 just above the plasmon, is looked for only where the plasmon lies under 5 eV.", "At 633 nm, depending on the polarisation, it reflects 49% along a, 42% along b and 48% along c, a contrast of 7 points.", "The absorption of a small sphere of it in water has no strong, clear peak between 0.5 and 5 eV, but rises to 49 μm² per μm³ by 5 eV. The sphere's plasmon needs ε₁ near −3.5 and a small ε₂.", "From 4.54 eV to 5.82 eV, ε₁ is negative for one polarisation and positive for another, and that is the widest of several such stretches. But to count as hyperbolic it has to be larger in size than ε₂ in both, and no such range is 0.05 eV wide. Within that stretch it comes nearest at 4.97 eV, where ε is −3.2 + 11i along a, 1.8 + 9.7i along b and −2.3 + 9.7i along c."]}, "run_times": {"this_property": ["r²SCAN single point with independent-particle optics (12 atoms, 243 k-points, 184 bands, k·p interpolation between the k-points): 89 s on 4 vCPUs (AMD EPYC)."]}}